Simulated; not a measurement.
{"material": "amorphous SiO₂/largely crystalline HfO₂ with an oxide layer of 50% B and 50% Mg", "family": "dipole layers between amorphous silica and largely crystalline hafnia", "design": {"dopant": "Mg", "codopant": "B", "share": 50}, "added_cations_1e14_per_cm2": {"B": 3.63, "Mg": 3.63}, "method": "Learned potentials made this structure. NEP89 quenched the two films, and PET-MAD relaxed them, and then, with every mass set to 25 u, melted the middle of the stack at 5000 K, held it at 3200 K for 4.5 ps, cooled it to 1400 K in 9 ps and then to 100 K, and relaxed it. r²SCAN at 500 eV (PAW, Γ point, dipole correction) then relaxed it for up to 12 steps, towards 0.12 eV/Å. Atoms tagged 0 stayed where the potentials put them, and those tagged 2 moved as one body. The undoped stacks' and crystalline oxides' values were calculated beforehand in the DFT code, with the same PAW files. A threshold shift is the vacuum step of a blank, which is the same stack with a layer of HfO₂, less this stack's.", "check_against_measurements": "This method missed its check: for six elements, differences between mean shifts were 0.32 V off, where 0.25 was allowed and predicting no change gives 0.44. That supports a large change's direction, and not its size. The other quantities are unchecked.", "limits": "There is no silicon channel, gate metal or fixed charge, and the layer was put at the interface by hand. The potentials have no explicit long-range electrostatics. PET-MAD's energies favour large dipoles more than r²SCAN's do, so it probably exaggerates differences between layers. The slab's free faces can set its gap. The melt's height is fixed by an assumed volume for each oxide, which the added thickness mostly repeats.", "note": "This is one small glass. Its step scatters from glass to glass by 0.6 to 1.2 V, depending on the layer, so only the mean of many is a prediction. A state's shares are as the DFT code divides it among the atoms, and another division would give other shares.", "zero_of_the_shifts": "The blank only adds HfO₂ to HfO₂, which should shift nothing, yet its vacuum step lies 0.26 ± 0.05 V from that of the stack with no layer, for an unknown cause. So the zero of these shifts is unsure by about that much, and those from the blank were mostly more negative than the measured ones. This layer's mean shift is negative from the blank and positive from the stack with no layer, so the calculation doesn't show which way it moves a threshold.", "threshold_shift_of_all_cells_V": {"mean": -0.23, "standard_error": 0.079, "cells": 127, "mean_from_the_stack_with_no_layer": 0.039}, "r2SCAN": {"vacuum_step_hafnia_less_silica_eV": -1.785, "slab_gap_eV": 4.006, "highest_filled_state_shares": {"O": 0.94, "Si": 0.03, "Hf": 0.01, "B": 0.01, "Mg": 0.01}, "lowest_empty_state_shares": {"O": 0.39, "Si": 0.0, "Hf": 0.61, "B": 0.0, "Mg": 0.0}, "threshold_shift_V": -0.143, "largest_force_left_eV_per_angstrom": 0.12, "dopants": {"B": {"effective_coordination_number": 2.71, "oxygen_bond_angstrom": 1.338, "share_of_its_oxygens_on_Si": 0.18, "share_of_its_oxygens_on_Hf": 0.73}, "Mg": {"effective_coordination_number": 4.37, "oxygen_bond_angstrom": 2.031, "share_of_its_oxygens_on_Si": 0.44, "share_of_its_oxygens_on_Hf": 0.69}}, "Si_O_Si_bridges": 41, "oxygens_on_one_Si": 14, "O_O_bonds": 0}, "structure_from_the_learned_potentials": {"cell_angstrom": [10.5, 10.5, 28.0], "elements": "O O O O Si O O Si Si Si O O Si O O O O Si Si O O O O O Si Si O Si O O O O O Si Si Si O Si Si Si Si O O O O O O Si O O O O O O O O O O Si Si Si O O Si O O Si O O O Si O O O O O Hf O O Hf O O O O Hf O O O O O O O Hf O Hf O Hf O O Hf O O Hf Hf Hf Hf O Hf Hf O O Hf O O Hf O O O O O O Hf Hf O Hf O O O O O Hf Hf Hf O O Hf O Hf O O Hf O O O O O B O Mg Mg O O O B B Mg O B O O Mg O", "tags": "101101000001100010010001011001010111111110001101100101011110111010010001211112222122122111112211122211121112211212122121211121121212222212211222111111111111111111", "positions_angstrom": [[1.987, 5.715, 13.667], [8.428, 9.501, 7.339], [0.729, 2.568, 9.793], [9.9, 5.813, 12.752], [6.46, 1.243, 5.862], [5.114, 5.378, 9.885], [7.334, 5.438, 5.579], [0.918, 10.482, 6.376], [5.293, 10.36, 8.107], [8.407, 6.592, 6.038], [3.147, 2.494, 5.945], [9.185, 3.872, 10.911], [8.637, 8.052, 10.575], [2.041, 4.934, 5.915], [6.105, 4.55, 7.829], [6.341, 0.931, 7.455], [3.167, 9.582, 11.618], [0.314, 2.493, 8.189], [7.405, 8.448, 8.034], [0.884, 8.581, 12.26], [0.814, 1.424, 7.099], [8.409, 8.034, 5.207], [5.873, 8.886, 7.646], [2.761, 5.744, 10.533], [0.693, 5.272, 6.783], [6.579, 1.172, 14.829], [8.43, 8.531, 12.076], [3.574, 0.929, 5.99], [9.287, 2.164, 8.582], [5.104, 2.793, 9.745], [3.861, 0.274, 7.466], [5.455, 9.28, 12.262], [2.281, 0.068, 5.478], [0.819, 9.093, 9.202], [3.068, 7.93, 15.888], [9.552, 5.425, 11.223], [4.35, 4.035, 11.95], [1.596, 6.383, 9.585], [9.578, 2.466, 10.187], [5.197, 2.748, 11.385], [4.644, 10.265, 11.301], [7.872, 6.982, 7.53], [10.147, 10.115, 5.428], [5.003, 0.852, 5.192], [8.372, 6.407, 10.68], [9.891, 8.442, 9.617], [0.218, 3.897, 7.448], [7.9, 1.791, 12.413], [1.546, 0.638, 12.942], [9.927, 5.966, 6.012], [1.153, 6.205, 8.011], [5.076, 10.329, 9.725], [7.592, 0.254, 5.202], [1.924, 7.966, 9.58], [3.555, 4.084, 7.956], [8.781, 1.362, 11.094], [2.866, 9.252, 16.861], [6.75, 2.827, 11.889], [1.571, 10.019, 11.828], [6.264, 4.364, 6.197], [4.225, 5.534, 11.229], [1.066, 10.312, 10.267], [0.321, 5.799, 10.333], [4.898, 4.13, 8.869], [7.009, 0.717, 13.313], [6.743, 2.852, 5.747], [3.355, 4.049, 6.33], [10.423, 1.566, 15.328], [0.94, 9.397, 7.58], [4.732, 4.597, 5.642], [8.635, 9.6, 5.729], [7.381, 8.531, 9.645], [4.512, 9.537, 20.992], [9.638, 9.616, 16.807], [4.449, 3.208, 15.88], [5.08, 6.394, 17.806], [9.062, 4.389, 17.504], [7.281, 0.791, 22.752], [1.983, 9.535, 20.786], [0.741, 2.537, 22.375], [7.281, 7.793, 22.764], [5.224, 3.07, 18.219], [7.281, 4.286, 22.758], [4.838, 4.291, 22.801], [4.443, 1.469, 17.087], [4.838, 7.785, 22.803], [4.517, 2.539, 20.987], [8.185, 6.032, 16.769], [8.405, 0.765, 19.034], [8.568, 8.011, 19.129], [4.75, 6.684, 12.216], [9.577, 10.42, 13.849], [5.986, 2.538, 22.381], [9.76, 9.537, 20.995], [1.83, 6.217, 18.542], [5.877, 4.986, 15.561], [6.984, 2.385, 18.773], [4.839, 0.79, 22.803], [7.232, 6.046, 20.803], [5.985, 9.537, 22.384], [7.115, 7.754, 14.34], [2.131, 3.272, 14.141], [9.55, 1.103, 17.143], [0.736, 6.038, 22.377], [1.784, 2.383, 18.551], [1.988, 9.638, 18.611], [5.178, 0.627, 15.426], [3.398, 7.787, 21.272], [5.981, 6.038, 22.384], [0.061, 2.965, 17.758], [2.484, 1.795, 16.761], [8.645, 7.789, 21.286], [2.704, 4.324, 18.701], [7.231, 9.539, 20.799], [6.358, 6.888, 15.978], [4.515, 6.04, 20.984], [10.093, 4.291, 22.805], [0.652, 0.595, 18.472], [2.034, 7.791, 22.75], [8.206, 4.153, 19.189], [9.761, 6.041, 20.991], [9.491, 7.62, 17.417], [7.17, 9.478, 18.636], [3.239, 0.834, 19.057], [3.401, 4.289, 21.269], [7.438, 8.486, 16.815], [5.992, 0.632, 18.2], [1.988, 2.54, 20.786], [3.383, 7.631, 19.099], [2.034, 4.284, 22.743], [8.489, 9.175, 14.905], [3.403, 0.788, 21.269], [8.649, 4.29, 21.284], [10.094, 0.789, 22.804], [9.764, 2.541, 20.991], [0.74, 9.535, 22.376], [0.791, 8.032, 18.512], [8.651, 0.789, 21.281], [2.034, 0.786, 22.74], [0.025, 5.756, 17.852], [0.552, 7.228, 13.598], [1.985, 6.044, 20.79], [10.092, 7.786, 22.808], [7.236, 2.543, 20.797], [4.611, 7.779, 15.408], [4.582, 1.319, 11.821], [5.625, 3.666, 15.354], [7.777, 0.51, 15.745], [1.818, 1.482, 14.664], [6.632, 7.766, 12.41], [6.538, 2.81, 14.802], [8.082, 2.649, 17.091], [5.558, 8.429, 18.867], [9.698, 1.229, 14.181], [2.056, 4.469, 13.871], [3.882, 8.241, 13.102], [9.049, 2.245, 13.504], [4.718, 7.442, 18.583], [9.901, 7.691, 15.191], [2.312, 8.151, 14.467], [4.346, 4.63, 17.335], [2.563, 6.575, 16.706]]}, "structure_after_r2SCAN": {"cell_angstrom": [10.5, 10.5, 28.0], "elements": "O O O O Si O O Si Si Si O O Si O O O O Si Si O O O O O Si Si O Si O O O O O Si Si Si O Si Si Si Si O O O O O O Si O O O O O O O O O O Si Si Si O O Si O O Si O O O Si O O O O O Hf O O Hf O O O O Hf O O O O O O O Hf O Hf O Hf O O Hf O O Hf Hf Hf Hf O Hf Hf O O Hf O O Hf O O O O O O Hf Hf O Hf O O O O O Hf Hf Hf O O Hf O Hf O O Hf O O O O O B O Mg Mg O O O B B Mg O B O O Mg O", "tags": "101101000001100010010001011001010111111110001101100101011110111010010001211112222122122111112211122211121112211212122121211121121212222212211222111111111111111111", "positions_angstrom": [[2.061, 5.918, 13.197], [8.428, 9.501, 7.339], [0.721, 2.624, 9.794], [9.883, 5.777, 12.75], [6.46, 1.243, 5.862], [5.134, 5.34, 9.914], [7.334, 5.438, 5.579], [0.918, 10.482, 6.376], [5.293, 10.36, 8.107], [8.407, 6.592, 6.038], [3.147, 2.494, 5.945], [9.14, 3.939, 10.826], [8.669, 8.154, 10.597], [2.041, 4.934, 5.915], [6.105, 4.55, 7.829], [6.341, 0.931, 7.455], [3.147, 9.609, 11.612], [0.314, 2.493, 8.189], [7.405, 8.448, 8.034], [0.759, 8.755, 12.077], [0.814, 1.424, 7.099], [8.409, 8.034, 5.207], [5.873, 8.886, 7.646], [2.728, 5.649, 10.411], [0.693, 5.272, 6.783], [6.412, 1.089, 14.54], [8.414, 8.614, 12.114], [3.574, 0.929, 5.99], [9.287, 2.164, 8.582], [5.02, 2.758, 9.698], [3.861, 0.274, 7.466], [5.47, 9.2, 12.127], [2.281, 0.068, 5.478], [0.854, 9.126, 9.187], [2.96, 7.99, 15.615], [9.514, 5.465, 11.221], [4.254, 3.978, 11.918], [1.574, 6.397, 9.563], [9.575, 2.52, 10.154], [5.126, 2.721, 11.327], [4.633, 10.248, 11.267], [7.872, 6.982, 7.53], [10.147, 10.115, 5.428], [5.003, 0.852, 5.192], [8.326, 6.511, 10.764], [9.902, 8.532, 9.636], [0.218, 3.897, 7.448], [7.833, 1.817, 12.263], [1.519, 0.818, 12.768], [9.927, 5.966, 6.012], [1.153, 6.205, 8.011], [5.072, 10.342, 9.708], [7.592, 0.254, 5.202], [1.931, 7.974, 9.578], [3.555, 4.084, 7.956], [8.777, 1.388, 11.007], [2.821, 9.315, 16.576], [6.697, 2.857, 11.742], [1.572, 10.143, 11.724], [6.264, 4.364, 6.197], [4.145, 5.471, 11.191], [1.156, 10.409, 10.138], [0.269, 5.949, 10.358], [4.898, 4.13, 8.869], [6.954, 0.654, 13.044], [6.743, 2.852, 5.747], [3.355, 4.049, 6.33], [10.336, 1.579, 15.107], [0.94, 9.397, 7.58], [4.732, 4.597, 5.642], [8.635, 9.6, 5.729], [7.392, 8.559, 9.659], [4.306, 9.522, 20.569], [9.47, 9.596, 16.521], [4.154, 3.084, 15.409], [4.878, 6.328, 17.417], [8.892, 4.345, 17.075], [7.075, 0.776, 22.329], [1.777, 9.52, 20.363], [0.535, 2.522, 21.951], [7.074, 7.778, 22.341], [5.024, 3.01, 17.739], [7.074, 4.271, 22.335], [4.631, 4.276, 22.378], [4.228, 1.356, 16.717], [4.631, 7.77, 22.38], [4.31, 2.524, 20.564], [8.003, 5.98, 16.348], [8.194, 0.755, 18.648], [8.368, 7.984, 18.719], [4.686, 6.642, 12.123], [9.506, 10.489, 13.581], [5.78, 2.523, 21.958], [9.553, 9.522, 20.572], [1.634, 6.193, 18.138], [5.584, 4.889, 15.209], [6.788, 2.371, 18.344], [4.633, 0.775, 22.38], [7.026, 6.031, 20.38], [5.778, 9.522, 21.961], [6.956, 7.546, 13.956], [1.603, 3.588, 13.978], [9.377, 1.05, 16.825], [0.529, 6.023, 21.954], [1.593, 2.399, 18.182], [1.755, 9.634, 18.245], [5.001, 0.514, 15.066], [3.192, 7.772, 20.849], [5.774, 6.023, 21.961], [-0.127, 2.969, 17.454], [2.277, 1.784, 16.419], [8.439, 7.774, 20.862], [2.539, 4.314, 18.314], [7.024, 9.524, 20.376], [6.217, 6.786, 15.602], [4.308, 6.025, 20.561], [9.887, 4.276, 22.382], [0.458, 0.606, 18.158], [1.828, 7.776, 22.327], [8.025, 4.137, 18.763], [9.555, 6.026, 20.568], [9.304, 7.605, 16.998], [6.986, 9.437, 18.177], [3.048, 0.811, 18.673], [3.194, 4.274, 20.846], [7.27, 8.431, 16.367], [5.796, 0.597, 17.825], [1.781, 2.525, 20.363], [3.207, 7.592, 18.702], [1.828, 4.27, 22.32], [8.285, 9.138, 14.346], [3.196, 0.773, 20.846], [8.442, 4.275, 20.861], [9.888, 0.774, 22.38], [9.557, 2.526, 20.568], [0.533, 9.52, 21.953], [0.611, 8.006, 18.12], [8.445, 0.774, 20.858], [1.828, 0.771, 22.317], [-0.142, 5.736, 17.387], [0.514, 7.359, 13.365], [1.778, 6.029, 20.367], [9.886, 7.771, 22.385], [7.03, 2.528, 20.374], [4.473, 7.804, 15.063], [4.562, 1.292, 11.812], [5.353, 3.565, 14.964], [7.603, 0.416, 15.439], [1.716, 1.747, 14.44], [6.525, 7.559, 12.047], [6.32, 2.721, 14.483], [7.899, 2.615, 16.687], [5.394, 8.372, 18.446], [9.615, 1.27, 13.972], [1.828, 4.714, 13.533], [3.931, 8.224, 13.043], [8.915, 2.315, 13.383], [4.537, 7.386, 18.186], [9.727, 7.755, 14.835], [2.17, 8.276, 14.235], [4.138, 4.576, 16.87], [2.396, 6.615, 16.328]]}, "run_times": ["melt and quench of 2 cells with the learned potential PET-MAD, 64 runs (162 atoms): 2,674 to 4,575 s each on 4 vCPUs (AMD EPYC, Intel Xeon).", "r²SCAN relaxation, 128 runs (162 atoms): 99 to 1,332 s each on 16 vCPUs (AMD EPYC, Intel Xeon).", "HSE06 single point, 4 runs (162 atoms): 365 to 832 s each on 16 vCPUs (AMD EPYC, Intel Xeon)."]}